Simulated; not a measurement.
{"step": "Mo(CH2CHCH2)Cp(CO)2* → Mo(CH2CCH2)Cp(CO)2* + H*", "covered_by": "CO*, 11 in the cell, or 6.6 a nm²", "abbreviations": {"Cp": "cyclopentadienyl, C5H5"}, "face": "Mo(321)", "about": "Part of a network of reactions for the thermal atomic layer deposition of Mo on itself. The slab was cut from the crystal at rev-vdW-DF2's lattice (a = 3.149 Å), and is 8.2 Å thick, with its lowest 45% of atoms held. It has narrow (110) terraces, between close-packed steps. In rev-vdW-DF2's tests of this slab with Cl, CO and an adatom, a finer k-mesh than the energies' moved an energy of adsorption by up to 0.02 eV (0.9%), a wider cell (where the site was the same) by 0.010 eV (0.5%), and more held layers by 0.007 eV (0.4%), where the percentages are of those energies' mean size.", "method": "Plane-wave PAW DFT in our DFT code. rev-vdW-DF2 made the structures and vibrations, from starts that learned potentials proposed, and r²SCAN+rVV10, optB88-vdW and RPBE are single points on those structures. optB88-vdW is close kin to rev-vdW-DF2, so their agreement shows little. RPBE has no dispersion, so it binds large fragments too weakly, to the slab and to each other. A star marks what is adsorbed. Energies are electronic, with no zero-point energy unless they say so. PET-MAD ran with D3 dispersion. The slab is Mo99, with its lowest 45 atoms held, in a cell of 1.67 nm² by 25 Å, with a dipole correction. Its k-mesh is 2×2 shifted for structures and 2×2 shifted for energies, which are extrapolated from a Gaussian smearing of 0.2 eV. Each energy had a search for lower electronic states. rev-vdW-DF2's also tested for a magnet, and the other methods have spin only where it found one. In a bond or a structure the slab's atoms are marked (s) and the layer's (l), and z is from the slab's highest atom under the layer alone. Atoms count as bonded within 1.22 times the sum of their covalent radii plus 0.1 Å, and hollows of different stacking aren't told apart. Wavenumbers are with the slab held still, so by the reduced mass the stretch of a bond to one of its atoms is too low, by up to about half where that atom is much the lighter. The layer is held still too, so the stretch of a heavy atom's bond to one of its light atoms can be several times too low. The layer's copies are spectators, and whatever the equation names is added to them. Every structure has that same count, which stay whole on the slab but are arranged anew, and its energy is taken against the layer alone, as its own search arranged it, which needn't be the lowest way. What is added can squeeze the spectators into the rest of a small cell, which can cost more than on a wide face at this coverage. Only a metal atom that is added, bare or in a complex, may bond to spectators, and not if one of its ligands is their like. Any other bond to one counts as another species, and so as another step. Whether such a layer would form, or last at a process's temperature, isn't tested here. Each reactant and product is at its lowest found, in a cell of its own with the whole layer. But Mo(CH2CHCH2)Cp(CO)2* was sought by landing the free molecule, so a lower form may lie behind a barrier. A path may pass through such a form, and the values still count from the given one.", "the_layer_alone_in_rev-vdW-DF2": {"copies_by_their_bonds": {"C to 4 Mo; O to 1 Mo": 5, "C to 3 Mo; O to 2 Mo": 4, "C to 2 Mo; O to 1 Mo": 1, "C to 3 Mo; O to 1 Mo": 1}}, "search": "The learned potential PET-MAD began 18 scans and 40 guesses with the bonds half made, tried tops in 64 further arrangements of the spectators, and refined the lowest. A further search put DFT's top on the clean face among the spectators. Another search began from a low pose of Mo(CH2CHCH2)Cp(CO)2* that DFT had relaxed, and DFT also tried pulling that apart. DFT tried only the lowest few paths, and a lower one may exist. Moves between sites, of the spectators too, are taken to be faster than the step.", "known_errors": ["Against 15 barriers of small molecules on Ru, Rh, Ir and NiAl, derived from measurements (three are those of functionals that match molecular beams, one of them RPBE), the mean absolute error was 0.41 eV (46% of the mean size) in rev-vdW-DF2, 0.50 (55%) in r²SCAN+rVV10, 0.35 (39%) in optB88-vdW and 0.16 (18%) in RPBE. On average rev-vdW-DF2 put the 7 from the gas 0.56 eV (77%) too low, the 5 splittings on the surface 0.29 eV (31%) too low and the 3 recombinations 0.28 eV (22%) too high. In rev-vdW-DF2, 29 differences between them of over 0.2 eV (0.87 on average) were 58% off, and 86% had the right sign. So rev-vdW-DF2 missed our pass mark (0.2 eV and 25%, with differences under 50% off and 85% right in sign). RPBE met it. Trends between faces are barely tested. No measured case had a halogen, a precursor or a large ligand, or was on Mo or a silicide.", "In all 26 whole reactions that were checked against tabulated enthalpies (of metal halides, carbonyls and RuO₄), all four methods put the way from the gaseous precursor to the film too far uphill, by a mean 1.6 to 1.9 eV a molecule (47% to 57% of the mean size). Their spread doesn't show this error, and how it's shared among the steps is unknown.", "That check is of clean faces. Among spectators only two values were checked, water's binding among O on Ru and CO's barrier to burning among O on Rh (with 0.44 of a layer, against the measured 0.5), and the mean absolute error was 0.18 eV (20% of the mean size) in rev-vdW-DF2, 0.33 (37%) in r²SCAN+rVV10, 0.18 (21%) in optB88-vdW and 0.27 (30%) in RPBE. These are too few for a pass.", "A lower arrangement may exist. A fragment that is no step's reactant has seldom had such a start.", "Of 161 random states and tops on covered faces, a search twice as long from another seed found one lower by over 0.1 eV for 29 (18%), by 1.12 eV at most, and only a higher one for 25. It found one for 1 of the 2 that had none.", "In 14 random cases with no spin in the narrower cells, VASP's r²SCAN+rVV10 gave the saddles' heights over their two ends within 0.008 eV of this program's on average (1.0% of their mean size), and 0.04 eV at worst."], "outcome": "The top is a saddle that was converged on DFT's forces, with a negative curvature along its mode. DFT relaxations from its two sides gave the structures before and after it. Those could stop at 0.05 eV/Å, so either may be a shelf and no true minimum.", "top_above_the_reactants_eV": {"covered": {"rev-vdW-DF2": 0.74, "r²SCAN+rVV10": 0.41, "optB88-vdW": 0.68, "RPBE": 0.84, "range": "0.43 eV, 64% of their mean size (0.33 eV without RPBE)"}, "clean": {"rev-vdW-DF2": 0.78, "r²SCAN+rVV10": 0.8, "optB88-vdW": 0.54, "RPBE": 0.04}}, "top_above_the_free_molecule_eV": {"covered": {"rev-vdW-DF2": -3.0, "r²SCAN+rVV10": -3.38, "optB88-vdW": -2.86, "RPBE": 0.3, "range": "3.68 eV, 154% of their mean size (0.52 eV without RPBE)", "signs": "differ, but only by RPBE's"}, "clean": {"rev-vdW-DF2": -4.9, "r²SCAN+rVV10": -5.55, "optB88-vdW": -4.64, "RPBE": -2.31}}, "rise_of_the_top_from_the_clean_face_eV": {"rev-vdW-DF2": 1.91, "r²SCAN+rVV10": 2.17, "optB88-vdW": 1.78, "RPBE": 2.61, "range": "0.83 eV, 39% of their mean size (0.39 eV without RPBE)", "signs": "agree"}, "rates": {"about": "By transition-state theory, at kT/h over the highest in free energy of the top and the two sides, with no tunnelling, diffusion or count of equivalent paths. Where two fragments meet, a constant is per site, and is to be multiplied by both coverages. The adsorbate's atoms vibrate harmonically on a rigid slab, with imaginary modes and those under 50 cm⁻¹ raised to that, which understates the entropy of what is loosely bound. They leave out the layer's own vibrations and the entropy of its arrangements. The products apart have no energy here, so no rise to them is counted.", "°C": [200, 300, 400], "forward": {"rev-vdW-DF2_zero_point_change_to_the_top_eV": -0.01, "rev-vdW-DF2_prefactor_over_the_top_at_300_°C_per_s": "7.8e+12", "log10_rate_constant_per_s": {"rev-vdW-DF2": [5.1, 6.5, 7.5], "r²SCAN+rVV10": [8.6, 9.4, 9.9], "optB88-vdW": [5.7, 7.0, 7.9], "RPBE": [4.0, 5.6, 6.7], "range": [4.6, 3.8, 3.2], "range_without_RPBE": [3.5, 2.9, 2.4]}}, "from_the_gas": {"about": "Of an ideal gas that is trapped at every collision, and then either leaves or takes this step, on 15 sites a nm². It assumes a free way to where the path begins, which may be a ready hole in the layer, so the real chance may be orders of magnitude lower.", "collisions_per_site_and_s_at_10_Pa": [5000.0, 4600.0, 4200.0], "log10_chance_per_collision_if_the_way_in_is_free": {"rev-vdW-DF2": [0.0, 0.0, 0.0], "r²SCAN+rVV10": [0.0, 0.0, 0.0], "optB88-vdW": [0.0, 0.0, 0.0], "RPBE": [-9.9, -9.6, -9.4], "range": [9.9, 9.6, 9.4], "range_without_RPBE": [0.0, 0.0, 0.0]}}}, "in_rev-vdW-DF2": {"apart": {"Mo(CH2CHCH2)Cp(CO)2*": "Mo to 6 Mo; C to 3 Mo (×3); H to 1 Mo (×3); C to 1 Mo (×5); C to 2 Mo (×2); O to 1 Mo (×2)"}, "along_the_path": {"before": {"eV_against_the_top_on_the_structures_mesh": -0.06, "parting_C5–H6_Å": 1.23, "bonded": "Mo to 2 Mo; C to 2 Mo (×2); C to 1 Mo; H to 1 Mo; C to 3 Mo (×2); O to 2 Mo (×2)"}, "top": {"eV_against_the_top_on_the_structures_mesh": 0.0, "parting_C5–H6_Å": 1.52, "bonded": "Mo to 2 Mo; C to 2 Mo (×2); C to 1 Mo; H to 2 Mo; C to 3 Mo (×2); O to 2 Mo (×2)"}, "after": {"eV_against_the_top_on_the_structures_mesh": -0.47, "parting_C5–H6_Å": 2.57, "bonded": "Mo to 4 Mo; C to 2 Mo (×2); C to 1 Mo; H to 3 Mo; C to 3 Mo (×2); O to 2 Mo (×2)"}}, "at_the_top": {"bonds_to_the_slab_Å": {"Mo1–Mo(s)": [2.9, 3.15], "C2–Mo(s)": [2.39, 2.54], "C5–Mo(s)": [2.21], "H6–Mo(s)": [1.95, 2.08], "C7–Mo(s)": [2.22, 2.48], "C20–Mo(s)": [2.26, 2.26, 2.37], "O21–Mo(s)": [2.1, 2.21], "C22–Mo(s)": [2.1, 2.35, 2.52], "O23–Mo(s)": [2.1, 2.34]}, "own_bonds_Å": {"Mo1–C5": 2.22, "C2–C5": 1.46, "Mo1–H6": 2.17, "C5–C7": 1.47, "Mo1–C10": 2.41, "Mo1–C12": 2.41, "C10–C12": 1.42, "Mo1–C14": 2.36, "C12–C14": 1.42, "Mo1–C16": 2.33, "C14–C16": 1.43, "Mo1–C18": 2.35, "C10–C18": 1.42, "C16–C18": 1.42, "Mo1–C20": 2.1, "C20–O21": 1.39, "Mo1–C22": 2.01, "C22–O23": 1.35}, "bader_charge_e": -2.41, "bader_charges_e": {"Mo1": 1.35, "C2": -0.32, "C5": -0.39, "C7": -0.36, "C10": -0.11, "C12": -0.09, "C14": -0.11, "C16": -0.1, "C18": -0.1, "C20": -0.32, "O21": -1.05, "C22": -0.22, "O23": -1.07}, "work_function_eV": {"the_layer_alone": 5.54, "with_it": 4.89}, "wavenumbers_cm-1": "627i 81 106 115 130 149 176 195 247 251 270 289 306 316 326 328 330 362 424 430 444 472 483 491 538 575 587 593 628 645 706 822 824 832 841 869 876 892 901 925 931 937 955 977 994 1003 1008 1053 1055 1097 1123 1136 1202 1243 1358 1363 1377 1388 1418 1421 2879 2948 3011 3029 3142 3148 3159 3165 3175", "to_the_nearest_spectators_Å": ["H8–O(l) 2.24", "H17–O(l) 2.45", "O23–O(l) 2.79"], "structure_Å": "Mo1 0.00 0.00 1.50; C2 -1.45 -3.14 1.60; H3 -1.39 -3.90 2.39; H4 -2.46 -2.70 1.49; C5 -0.35 -2.19 1.58; H6 -0.57 -1.63 0.18; C7 0.99 -2.77 1.74; H8 1.11 -3.68 2.34; H9 1.82 -2.08 2.01; C10 1.23 -0.24 3.56; H11 2.09 -0.90 3.66; C12 -0.13 -0.56 3.84; H13 -0.50 -1.52 4.18; C14 -0.91 0.60 3.59; H15 -1.99 0.69 3.69; C16 -0.04 1.64 3.15; H17 -0.33 2.65 2.90; C18 1.29 1.11 3.12; H19 2.19 1.64 2.82; C20 1.77 0.06 0.38; O21 2.97 -0.20 1.03; C22 -1.38 1.29 0.81; O23 -2.24 2.15 1.40; Mo(s) -1.88 0.38 -1.01; Mo(s) 0.49 1.66 -0.82; Mo(s) 0.10 -3.42 -0.19; Mo(s) -2.12 -4.87 -0.14; Mo(s) 0.04 -1.28 -1.77; Mo(s) 2.47 -2.03 -0.12; Mo(s) 2.42 0.12 -1.79; Mo(s) 4.72 -0.45 -0.10; Mo(s) -1.64 3.40 -0.17; Mo(s) -4.09 2.00 -0.03; O(l) 0.44 -5.82 2.21; O(l) 1.47 3.94 1.84; O(l) -2.69 4.88 1.03"}}, "doubts": ["The barrier to getting through the layer from the gas has no estimate here, and may be what limits this step.", "Some of these results are doubtful; see the notes after them."], "notes_on_the_results": {"doubts": ["Mo(CH2CHCH2)Cp(CO)2* has a ring that lies on the surface, and holds its Mo by only one carbon, so it's well on the way to splitting.", "Mo(CH2CHCH2)Cp(CO)2* on the clean face has a ring that lies on the slab, and holds its Mo by only one carbon, so it's well on the way to splitting.", "In rev-vdW-DF2 1 of 5 starts of Mo(CH2CHCH2)Cp(CO)2* on the clean face didn't stay as they were. The lowest of those became MoCp(CO)2* + CH2CHCH2*, 0.60 eV above the given state, which may be short-lived."]}, "run_times": ["a search for a fragment's layers with the learned potential PET-MAD (161 atoms): 7,889 s on 16 vCPUs (Intel Xeon).", "anneals by molecular dynamics, and relaxations with a learned potential, and not DFT (121 atoms): 131 s on one shared H100.", "relaxations with a learned potential, and not DFT (121 atoms): 2 s on one shared H100.", "rev-vdW-DF2 relaxation of a slab in our DFT code, 4 runs (121 atoms): 196 to 628 s each on 16 vCPUs (AMD EPYC, Intel Xeon).", "rev-vdW-DF2 single point on a slab in our DFT code, with a search for lower electronic states, 3 runs (121 to 144 atoms): 66 to 1,758 s each on 16 vCPUs (AMD EPYC, Intel Xeon).", "a search for a fragment's poses with the learned potential PET-MAD (122 atoms): 4,320 s on 16 vCPUs (Intel Xeon).", "a search for a step's saddles with the learned potential PET-MAD, 4 runs (122 to 144 atoms): 1,213 to 2,935 s each on 16 vCPUs (AMD EPYC, Intel Xeon).", "a search for a fragment's poses among spectators with the learned potential PET-MAD (144 atoms): 1,419 s on 16 vCPUs (AMD EPYC).", "rev-vdW-DF2 search for a saddle and its ends in our DFT code, with the learned potential PET-MAD choosing the steps, 4 runs (144 atoms): 1,877 to 8,176 s each on 16 vCPUs (AMD EPYC, Intel Xeon).", "r²SCAN+rVV10 single point on a slab in our DFT code, with a search for lower electronic states, 2 runs (121 to 144 atoms): 270 to 745 s each on 16 vCPUs (AMD EPYC, Intel Xeon).", "optB88-vdW single point on a slab in our DFT code, with a search for lower electronic states, 2 runs (121 to 144 atoms): 76 to 362 s each on 16 vCPUs (AMD EPYC, Intel Xeon).", "RPBE single point on a slab in our DFT code, with a search for lower electronic states, 2 runs (121 to 144 atoms): 57 to 96 s each on 16 vCPUs (AMD EPYC).", "rev-vdW-DF2 force constants of an adsorbate by finite differences in our DFT code, 4 runs (144 atoms): 1,107 to 3,087 s each on 16 vCPUs (AMD EPYC, Intel Xeon)."]}